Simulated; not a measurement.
{"formula": "CoMn5S8", "space_group": "F-43m", "property": "Bader charges", "method": {"name": "r²SCAN, with Bader's analysis of the density", "program": "our DFT code", "known_error": "In our tests on over 100 crystals, our DFT code's and VASP's mean charges of an element differed by 0.01 e in the median, and by about 0.3 e at most, in perchlorates, where our DFT code's match a calculation with all the electrons."}, "notes": ["Sites are numbered by element in the order of the structure's list, and are given only where an element's atoms differ by 0.05 e or more.", "A Bader charge is not an oxidation state: in a salt it's usually smaller, and in an alloy it also counts how the atoms share the space.", "Our own script averages the atoms' charges, and gives any maximum of the density on a bond between two like atoms of a non-metal or metalloid to those atoms.", "Electrons between the atoms, as in an electride, count as an atom's unless the density has a maximum there.", "The remaining notes are on the crystal's structure and ground state.", "Without a U, r²SCAN can turn an insulating sulfide or selenide with moments into a metal, as r²SCAN did GaV₄S₈ in our tests, though most such metals had no gap in HSE06 either.", "r²SCAN can give a metal moments that are too large, or that the real one lacks, and can choose the wrong order.", "r²SCAN's large moments on Mn made several metals' volumes over 5% too large in our tests."], "values": {"mean_charges_e": {"Co": 0.9, "Mn": 1.31, "S": -0.93}, "charges_of_unlike_sites_e": {"Mn1": 1.2, "Mn2": 1.34, "S1": -0.98, "S2": -0.88}, "mean_basin_volumes_Å3": {"Co": 13.1, "Mn": 10.6, "S": 23.3}}, "structure": {"cell": {"a": 10.029}, "sites": [["Co", "4a", 0, 0, 0], ["Mn", "4c", 0.25, 0.25, 0.25], ["Mn", "16e", 0.6249, 0.6249, 0.6249], ["S", "16e", 0.3841, 0.3841, 0.3841], ["S", "16e", 0.8697, 0.8697, 0.8697]], "relaxed_in": "r²SCAN", "starting_structure": "a calculated one from the Alexandria database"}, "ground_state": {"method": "r²SCAN", "program": "our DFT code", "energy_above_hull_meV_per_atom": 23, "magnetic_order": "ferrimagnetic"}, "notes_on_the_results": {"notes": ["The remaining notes are on the crystal's structure and ground state.", "Against the structure on which the magnetic orders were first compared, the lowest one's relaxation shifts atoms by up to 0.04 Å."]}, "run_times": {"this_property": ["Our DFT code, r²SCAN single point with Bader charges (14 atoms, 7×7×7 k-mesh, spin-polarised): 93 s on 4 vCPUs (AMD EPYC)."]}}